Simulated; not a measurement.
{"title": "A matched pair for the selective deposition of Mo: Mo(MeCp)(CO)₂(NO), with no inhibitor, on Mo(110) and on AlN", "precursor": "Mo(MeCp)(CO)₂(NO) [dicarbonyl(methylcyclopentadienyl)(nitrosyl)molybdenum]", "co-reactant": "H₂ [hydrogen]", "series": ["Selective deposition: each precursor, with no inhibitor, on two surfaces. The first is bare Mo(110), and the second is AlN(0001), with NH₂ on three in four of the top Al atoms and NH₃ on the rest", "Selective deposition: Mo(MeCp)(CO)₂(NO) [dicarbonyl(methylcyclopentadienyl)(nitrosyl)molybdenum], with no inhibitor, on two surfaces. The first is bare Mo(110), and the second is each member in turn"], "method": "Plane-wave PAW DFT, on periodic slabs. Learned potentials quenched any glass and proposed the poses and paths, and r²SCAN+rVV10 refined the lowest, so it gives the structures, bond lengths and charges. The other functionals' energies are single points on those structures, with hybrids only where the slab has a gap. A lower pose or path may exist, and only a few sorts of first reaction were searched.", "known_errors": "Such calculations failed our test of whether they predict a measured selectivity. A kinetic rule, which we fixed beforehand, turned their energies into a call of growth on one surface, on the other, or with no selectivity. It was right for 22 of 50 published cases (44%), where always saying “no selectivity” is right for 25. Of the 25 selective cases it got 6 and had 3 backwards, and it called 9 of the other 25 selective. Where all the functionals agreed it was right for 19 of 38. On 24 further cases it got 11, as does that same guess. This tests the slabs, the energies and that rule together, and says nothing of any one energy's accuracy. The simpler comparisons of rates that are given here weren't tested themselves, and neither they nor the methods' agreement should be read as a forecast of whether or where a film grows. Each surface is one small, ideal patch, which is taken to stay as it is. A rate is that of the most reactive site that was found, however scarce, so a face with few such sites can seem as reactive as one with many. Steps, grain boundaries, dirt, later reactions, the precursor's decomposition in the gas and the growth of nuclei are left out, so a ratio of first steps' rates isn't a film's selectivity. This method's transition states missed our check against measurements: r²SCAN+rVV10 put 18 of 19, mostly of small molecules on silicon and metals, lower against the gas than experiments do, and was off by 0.38 eV on average (76% of their mean size, or 3.7 decades in a rate at 250 °C), and rev-vdW-DF2 by 0.30 eV (59%). A second check judged r²SCAN+rVV10's mean errors by pass marks that we fixed beforehand. Its measurements are mostly of small molecules, and its desorptions mostly of weakly bound ones, near 200 K. The 55 free-energy barriers to desorption from metals were 22% off, mostly too high, which passes, but is no better than guessing one value for all (rev-vdW-DF2 was 30% off, mostly too low, and misses). Without Au and Ag r²SCAN+rVV10's error is 32%, which would miss. The 31 on bare oxides and graphite were 18% off, which passes (rev-vdW-DF2 was 29% off, and misses). The 20 prefactors of desorption were 1.5 decades off, mostly too high, which only just passes, but is no better than guessing one value for all. The 16 free-energy barriers to a first reaction on metals were 26% off, mostly too low, which misses (rev-vdW-DF2 was 26% off, mostly too low, and misses). The 14 free-energy barriers to a layer's decomposition on metals were 51% off, mostly too high, which misses, and is no better than guessing one value for all (rev-vdW-DF2 was 50% off, and misses). The worst was four times too high, in a perfect layer that left its fragments no free site, and 3 more layers gave no value. The 10 chances that a precursor reacts at a collision were 4.2 decades off, too high in 8, which misses, and is no better than guessing one value for all (rev-vdW-DF2 was 4.0 decades off, too high in 8, and misses). About half of those references are our estimates from the dose that saturates a face, whereas the calculation is for its best site. The 12 chances that H₂ or CH₄ reacts at a collision with a metal were 1.6 decades off, too high in 12, which passes (rev-vdW-DF2 was 1.0 decades off, too high in 10, and passes). The 43 full layers' densities were 27% off, which misses. On metals the outcome was right for 42 of 43 molecules that react on heating, and 18 of 27 that leave whole, which misses. Another 5 of its slowest cases hadn't ended. No rate was checked for a precursor of Mo, Ru or Hf, on a native oxide, or for any precursor on a layer.", "definitions": "Energies are electronic ones, in eV, with no zero-point term. A binding energy, a top and a reaction energy count from the surface and the molecule apart, and are negative where they lie lower. A reaction's top is its highest saddle, or what stands in for one, and its products may lie higher still. Its barrier is that top above the whole molecule's bound state, as it's given. No barrier was searched between that state and the gas or a path's start, so the desorption barrier is taken as the binding's size. A reaction's values are those of the site where its path was followed, and its product may lie lower at another. A table of the fastest reaction's rates takes each method's own fastest at each temperature. A star marks what is bound to the surface, and ·H a molecule or ligand that has taken up a hydrogen.", "rates": {"about": "Rates are by transition-state theory, from each named method's energies on r²SCAN+rVV10's structures, with a value for each temperature. The spread is the range of the methods' logarithms. rev-vdW-DF2 and optB88-vdW are close kin, so their agreement shows little. Gases are ideal, with their translation, rigid rotation, symmetry number and spin. Calculated vibrations are r²SCAN+rVV10's harmonic ones, of the whole molecule and of the surface's light atoms that it engages. A small imaginary one counts as real, and any under 50 cm⁻¹ is raised to that. Estimated vibrations come from a rule of ours, which turns a gas's rigid motions into soft vibrations and is fitted to calculated ones, so their prefactors are only typical ones. On 919 calculated states, most of them outside that fit, it misses the free energy's thermal part by 12% on average (about 13-fold in a rate at 280 °C), and by far more with bulky ligands, so it's shifted to match a like calculated state where there is one. Every site is taken to cover 0.2 nm², to match the calculated one, to ignore its neighbours and to trap each molecule that strikes it while it's empty. Desorption follows from that by detailed balance. “At once” marks a constant over kT/h, about 10¹³ s⁻¹, where this theory fails and no spread is given. A reaction's rate is how fast an unreacted site is converted for good, if that were its only reaction. A product can fall back until its by-product leaves, or until a further step uses it up, which is assumed to take a second. Only the time that a site spends unreacted is counted, so a rate can exceed that step's. An H atom that splits off an arriving molecule on a metal is assumed not to return. The rate includes the wait for a molecule, so it can't exceed the collisions, and methods that all reach that limit may still differ on the barrier. Tunnelling, other conformers and a weakly bound molecule's free gliding are left out, so the spread isn't the whole error. These are single steps on an ideal face, and not rates of growth.", "celsius": [150, 250, 350], "pressures_Pa": {"precursor": 10, "co-reactant": 100}}, "surfaces": {"Mo(110)": {"is": "bare Mo(110)", "work_function_eV": {"r²SCAN+rVV10": 4.74}}, "AlN": {"is": "AlN(0001), with NH₂ on three in four of the top Al atoms and NH₃ on the rest", "note": "The slab is undoped, so the field of the crystal's spontaneous polarisation isn't screened by carriers. Its lowest empty level lies at its back, which narrows its gap and can take an adsorbate's electron.", "slab's_band_edges_from_the_vacuum_eV": {"r²SCAN+rVV10": {"highest_filled": -5.23, "lowest_empty": -2.34}, "HSE06-D3(BJ)": {"highest_filled": -5.87, "lowest_empty": -2.4}}}}, "precursor_on_the_clean_surfaces": {"Mo(110)": {"cell": "1.12 nm², 64 atoms before the gas, 3×3 k-points and 540 eV", "doubts": ["Some of these results are doubtful; see the notes after them."], "whole_molecule": {"held_by": "3 bonds between its N and the face's Mo, 3 bonds between its Mo and the face's Mo, 6 bonds between its C and the face's Mo and 5 bonds between its O and the face's Mo", "shortest_distances_Å": {"its N to the face's Mo": 2.09, "its Mo to the face's Mo": 2.8, "its C to the face's Mo": 2.18}, "its_most_stretched_bond": "N–O, by 24%", "bader_charge_of_the_bound_molecule_e": -2.99, "binding_energy_eV": {"r²SCAN+rVV10": -6.82, "rev-vdW-DF2": -6.15, "optB88-vdW": -5.97, "spread": "0.85 eV (12%)"}, "vibrations": "calculated", "desorption": {"log10_prefactor_per_second_at_250_C": 21.5, "log10_rate_constant_per_second": {"r²SCAN+rVV10": [-60.1, -44.5, -33.9], "rev-vdW-DF2": [-52.1, -38.0, -28.5], "optB88-vdW": [-50.0, -36.3, -27.0], "spread": [10.1, 8.2, 6.9]}}}, "fastest_reaction_by_r²SCAN+rVV10_at_250_C": {"equation": "Mo(MeCp)(CO)₂(NO) → O* + C₈H₇MoNO₂*", "doubts": ["Some of these results are doubtful; see the notes after them."], "sort": "scission of its N–O bond", "lengths_at_its_top_Å": {"N–O, parting": 1.6}, "bader_charge_of_the_gas's_atoms_at_its_end_e": -3.93, "barrier_eV": {"r²SCAN+rVV10": 0.05, "rev-vdW-DF2": 0.0, "optB88-vdW": -0.01, "spread": "0.06 eV"}, "reaction_energy_eV": {"r²SCAN+rVV10": -10.72, "rev-vdW-DF2": -9.84, "optB88-vdW": -9.71, "spread": "1.01 eV (9%)"}, "vibrations": "calculated", "log10_prefactor_per_second_at_250_C": 13.2, "notes_on_the_results": {"doubts": ["Its reaction energy is that of a lower form of the product, to which no way was calculated."]}}, "log10_rate_of_the_fastest_reaction_per_site_per_second": {"r²SCAN+rVV10": [4.2, 4.2, 4.1], "rev-vdW-DF2": [4.2, 4.2, 4.1], "optB88-vdW": [4.2, 4.2, 4.1], "spread": [0.0, 0.0, 0.0]}, "other_reactions": [{"equation": "Mo(MeCp)(CO)₂(NO) → Mo(MeCp)(CO)₂* + NO*", "doubts": ["Some of these results are doubtful; see the notes after them."], "r²SCAN+rVV10": {"reaction_energy_eV": -6.86}, "notes_on_the_results": {"doubts": ["Its reaction energy is that of a lower form of the product, to which no way was calculated."]}}], "notes_on_the_results": {"doubts": ["The bound molecule has a bond far longer than in the gas (N–O, by 24%), so it's only loosely called whole."]}}, "AlN": {"cell": "1.00 nm², 144 atoms before the gas, 1×1 k-points and 540 eV", "doubts": ["Some of these results are doubtful; see the notes after them."], "whole_molecule": {"held_by": "no bond or hydrogen bond, going by distances", "shortest_distances_Å": {"its H to the face's N": 2.33}, "bader_charge_of_the_bound_molecule_e": -0.03, "binding_energy_eV": {"r²SCAN+rVV10": -0.7, "rev-vdW-DF2": -0.59, "optB88-vdW": -0.83, "HSE06-D3(BJ)": -0.74, "ωB97M-V": -0.76, "spread": "0.24 eV (34%)"}, "vibrations": "calculated", "desorption": {"log10_prefactor_per_second_at_250_C": 17.7, "log10_rate_constant_per_second": {"r²SCAN+rVV10": [10.7, 12.0, 12.9], "rev-vdW-DF2": [11.9, "at once", "at once"], "optB88-vdW": [9.2, 10.8, 11.9], "HSE06-D3(BJ)": [10.2, 11.7, 12.6], "ωB97M-V": [10.0, 11.5, 12.5], "spread": [2.7, null, null]}}}, "fastest_reaction_by_r²SCAN+rVV10_at_250_C": {"equation": "Mo(MeCp)(CO)₂(NO) → Mo(MeCp)(CO)(NO)* + CO", "sort": "loss of its CO to the gas", "lengths_at_its_top_Å": {"Mo–C, parting": 2.59, "Mo–N, forming": 2.74}, "barrier_eV": {"r²SCAN+rVV10": 1.71, "rev-vdW-DF2": 1.74, "optB88-vdW": 1.68, "HSE06-D3(BJ)": 1.72, "ωB97M-V": 1.5, "spread": "0.24 eV (14%)"}, "reaction_energy_with_the_by_product_in_the_gas_eV": {"r²SCAN+rVV10": 0.7, "rev-vdW-DF2": 0.83, "optB88-vdW": 0.6, "HSE06-D3(BJ)": 0.53, "ωB97M-V": 0.21, "spread": "0.62 eV (89%)"}, "desorption_barrier_of_the_by_product_eV": {"r²SCAN+rVV10": 0.19, "rev-vdW-DF2": 0.18, "optB88-vdW": 0.26, "HSE06-D3(BJ)": 0.21, "ωB97M-V": 0.2, "spread": "0.08 eV (42%)"}, "vibrations": "calculated", "log10_prefactor_per_second_at_250_C": 12.8}, "log10_rate_of_the_fastest_reaction_per_site_per_second": {"r²SCAN+rVV10": [-13.7, -11.3, -9.7], "rev-vdW-DF2": [-15.4, -12.6, -10.8], "optB88-vdW": [-11.9, -9.9, -8.4], "HSE06-D3(BJ)": [-13.4, -11.1, -9.5], "ωB97M-V": [-10.5, -8.7, -7.5], "spread": [4.9, 3.9, 3.3]}, "other_reactions": [{"equation": "N–H* + Mo(MeCp)(CO)₂(NO) → N–Mo(CO)₂(NO)* + MeCpH", "r²SCAN+rVV10": {"reaction_energy_with_the_by_product_in_the_gas_eV": 0.24, "the_same_with_the_product_settled_to_a_lower_form_which_the_rates_do_not_use_eV": -0.04}}], "notes_on_the_results": {"doubts": ["D3's coefficients for Mo switch near these structures, by a step of about 0.12 eV for each such atom, so HSE06-D3(BJ)'s values are less sure."]}}}, "co_reactant_on_the_clean_surface": {"Mo(110)": {"cell": "1.12 nm², 64 atoms before the gas, 3×3 k-points and 510 eV", "whole_molecule": {"held_by": "2 bonds between its H and the face's Mo", "shortest_distances_Å": {"its H to the face's Mo": 1.88}, "its_most_stretched_bond": "H–H, by 17%", "bader_charge_of_the_bound_molecule_e": -0.17, "binding_energy_eV": {"r²SCAN+rVV10": -0.5, "rev-vdW-DF2": -0.4, "optB88-vdW": -0.35, "spread": "0.15 eV (30%)"}, "vibrations": "calculated", "desorption": {"log10_prefactor_per_second_at_250_C": 14.5, "log10_rate_constant_per_second": {"r²SCAN+rVV10": [9.2, 10.2, 10.9], "rev-vdW-DF2": [10.3, 11.1, 11.7], "optB88-vdW": [10.9, 11.6, 12.1], "spread": [1.7, 1.4, 1.2]}}}, "fastest_reaction_by_r²SCAN+rVV10_at_250_C": {"equation": "H₂ → H* + H*", "sort": "scission of its H–H bond", "lengths_at_its_top_Å": {"H–H, parting": 1.06}, "bader_charge_of_the_gas's_atoms_at_its_end_e": -0.98, "barrier_eV": {"r²SCAN+rVV10": 0.05, "rev-vdW-DF2": 0.07, "optB88-vdW": 0.08, "spread": "0.03 eV"}, "top_eV": {"r²SCAN+rVV10": -0.45, "rev-vdW-DF2": -0.34, "optB88-vdW": -0.27, "spread": "0.18 eV (40%)"}, "reaction_energy_eV": {"r²SCAN+rVV10": -1.62, "rev-vdW-DF2": -1.41, "optB88-vdW": -1.33, "spread": "0.29 eV (18%)"}, "vibrations": "calculated"}, "log10_rate_of_the_fastest_reaction_per_site_per_second": {"r²SCAN+rVV10": [6.3, 6.2, 6.2], "rev-vdW-DF2": [6.3, 6.2, 6.1], "optB88-vdW": [6.2, 6.2, 6.1], "spread": [0.1, 0.0, 0.1]}}}, "co_reactant_on_what_the_precursor_leaves_at_250_C": {"AlN": {"the_fragment": "It's the product of Mo(MeCp)(CO)₂(NO) → Mo(MeCp)(CO)(NO)* + CO. The fragment is taken as given. By r²SCAN+rVV10 at 250 °C and 10 Pa it forms at 10^-11.3 s⁻¹ for each site. An atom that is called the face's may be the fragment's.", "cell": "1.00 nm², 162 atoms before the gas, 1×1 k-points and 540 eV", "doubts": ["Some of these results are doubtful; see the notes after them."], "whole_molecule": {"held_by": "no bond or hydrogen bond, going by distances", "shortest_distances_Å": {"its H to the face's O": 2.86}, "bader_charge_of_the_bound_molecule_e": 0.0, "binding_energy_eV": {"r²SCAN+rVV10": -0.1, "rev-vdW-DF2": -0.1, "optB88-vdW": -0.15, "HSE06-D3(BJ)": -0.14, "ωB97M-V": -0.13, "spread": "0.05 eV (50%)"}, "vibrations": "calculated", "desorption": {"log10_prefactor_per_second_at_250_C": 12.5, "log10_rate_constant_per_second": {"r²SCAN+rVV10": [12.4, 12.4, 12.4], "rev-vdW-DF2": [12.3, 12.4, 12.4], "optB88-vdW": [11.8, 11.9, 12.0], "HSE06-D3(BJ)": [11.9, 12.1, 12.1], "ωB97M-V": [12.1, 12.1, 12.2], "spread": [0.6, 0.5, 0.4]}}}, "fastest_reaction_by_r²SCAN+rVV10_at_250_C": {"equation": "Mo(MeCp)(CO)(NO)* + H₂ → Mo(MeCp)(CO)(NO)(H₂), which leaves the face", "sort": "displacement of the whole fragment from the face", "lengths_at_its_top_Å": {"Mo–N, parting": 3.08, "Mo–H, forming": 2.19}, "barrier_eV": {"r²SCAN+rVV10": 0.85, "rev-vdW-DF2": 0.84, "optB88-vdW": 0.88, "HSE06-D3(BJ)": 0.91, "ωB97M-V": 0.89, "spread": "0.07 eV (8%)"}, "top_eV": {"r²SCAN+rVV10": 0.75, "rev-vdW-DF2": 0.74, "optB88-vdW": 0.73, "HSE06-D3(BJ)": 0.77, "ωB97M-V": 0.76, "spread": "0.04 eV (5%)"}, "reaction_energy_with_the_by_product_in_the_gas_eV": {"r²SCAN+rVV10": 0.58, "rev-vdW-DF2": 0.48, "optB88-vdW": 0.73, "HSE06-D3(BJ)": 0.6, "ωB97M-V": 0.67, "spread": "0.25 eV (43%)"}, "desorption_barrier_of_the_by_product_eV": {"r²SCAN+rVV10": 0.71, "rev-vdW-DF2": 0.6, "optB88-vdW": 0.83, "HSE06-D3(BJ)": 0.74, "ωB97M-V": 0.76, "spread": "0.23 eV (32%)"}, "vibrations": "calculated", "log10_prefactor_per_second_at_250_C": 11.2}, "log10_rate_of_the_fastest_reaction_per_site_per_second": {"r²SCAN+rVV10": [-5.2, -3.3, -2.0], "rev-vdW-DF2": [-5.0, -3.2, -1.9], "optB88-vdW": [-4.9, -3.0, -1.8], "HSE06-D3(BJ)": [-5.4, -3.4, -2.1], "ωB97M-V": [-5.2, -3.3, -2.0], "spread": [0.5, 0.4, 0.3]}, "other_reactions": [{"equation": "Mo(MeCp)(CO)(NO)* + H₂ → MoH(CO)(NO)* + MeCpH", "doubts": ["Its top is the highest structure on the lowest way through all that DFT's search calculated, and may be no true saddle.", "Some of these results are doubtful; see the notes after them."], "r²SCAN+rVV10": {"top_eV": 1.04, "reaction_energy_with_the_by_product_in_the_gas_eV": 1.75}, "notes_on_the_results": {"doubts": ["A stretch of that way, between two like minima, has no located saddle, and a higher one may lie there.", "At its path's end the fragment's metal has lost its last bond to the face, which the equation doesn't show."]}}], "notes_on_the_results": {"doubts": ["D3's coefficients for Mo switch near these structures, by a step of about 0.12 eV for each such atom, so HSE06-D3(BJ)'s values are less sure."]}}}, "comparison": {"about": "These are calculated steps on ideal slabs, and no forecast of whether or where a film grows, even where the methods agree. A rule that we built on such steps called 22 of 50 published cases of selective deposition rightly (44%), where always saying “no selectivity” gets 25. What follows comes from the same states as the rates above. The precursor's uptake is how often an empty site gains it for at least a second. Where the bound molecule stays that long, every collision is assumed to count, less any that a calculated saddle before that state turns back. Otherwise it's the collisions times the chance of its likeliest reaction that leaves its central atom there. It has a range where a product can fall back or carry that atom off, or where the whole molecule, if it ignored its neighbours, would fill most sites but leaves within a second, as the further step that uses that state up takes a second or no time. Where r²SCAN+rVV10 has a by-product leave within that second, its calculated exit is the further step, and gives no range.", "log10_of_the_precursor's_uptake_on_Mo(110)_over_that_on_AlN": {"r²SCAN+rVV10": [17.9, 15.5, 13.8], "rev-vdW-DF2": [19.6, 16.8, 14.9], "optB88-vdW": [16.1, 14.0, 12.5], "spread": [3.5, 2.8, 2.4]}, "at_250_C": "By r²SCAN+rVV10, on Mo(110) the precursor binds by 6.8 eV and stays, and is assumed to be taken up at every collision, which is an upper limit, as any barrier on its way in is left out. On Mo(110) its bound state already has a bond far longer than in the gas, and so is partly reacted. On AlN the precursor is taken up by reacting (Mo(MeCp)(CO)₂(NO) → Mo(MeCp)(CO)(NO)* + CO), at under 10^-10 s⁻¹. Its calculated uptake is at least tenfold faster on Mo(110) by all 3 methods."}, "run_times": {"about": "Measured hours of all the calculations that this pair draws on, most of which other records share. A card is a GPU.", "programs": ["dft", "dft", "PET-MAD-S 1.6.0", "simple-dftd3 1.7"], "r²SCAN+rVV10": {"core_hours": 921.38}, "rev-vdW-DF2": {"core_hours": 39.95}, "optB88-vdW": {"core_hours": 67.54}, "HSE06-D3(BJ)": {"core_hours": 47.12, "card_hours": 0.01}, "ωB97M-V": {"core_hours": 123.08, "card_hours": 0.01}, "searches, and other runs": {"core_hours": 253.57, "card_hours": 0.15}}}